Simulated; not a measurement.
{"formula": "Cu3NbS4", "space_group": "P-43m", "property": "point defect", "of": {"defect": "Cu vacancy"}, "method": {"name": "HSE06 supercell at one k-point, with the atoms held where r²SCAN left them after a search in PBEsol, and corrected for its size", "program": "VASP 6.6.1, with our DFT code for the band gap and the permittivities, and pydefect 0.10.1 for the correction", "known_error": "This sort of defect wasn't checked systematically, but donors' levels deeper than 0.1 eV were 0.3 eV from measured ones on average, and anion vacancies' 0.5 eV."}, "notes": ["Charges from +1 to −1 were calculated, in a supercell of 48 atoms whose images lie 9.5 Å apart. There, at one mean-value k-point, away from Γ, VASP relaxed five defect structures with PBEsol, and then, with r²SCAN, the best at each charge that the defect held. A relaxation stops, often at its first step in the second functional, once it is predicted to gain under 4 meV more in the first or 8 meV in the second, and that gain is counted. One that runs out of steps may have up to 50 meV left. The size correction (after Kumagai and Oba) uses a static permittivity of 6.4.", "The remaining notes are on the crystal's structure and ground state.", "r²SCAN puts Cu's and Ag's filled d levels too high, so such a compound's gap is typically 0.6 to 1.1 eV too narrow, and can close."], "caution": "Some of these results are doubtful; see the notes after them.", "values": {"host_band_gap_eV": 2.63, "stable_charges": [0, -1], "transition_levels": [{"charges": "0/-1", "above_valence_band_eV": null, "below_conduction_band_eV": null}]}, "structure": {"cell": {"a": 5.485}, "sites": [["Cu", "3c", 0, 0.5, 0.5], ["Nb", "1b", 0.5, 0.5, 0.5], ["S", "4e", 0.2568, 0.2568, 0.2568]], "relaxed_in": "r²SCAN", "starting_structure": "a measured one from the Crystallography Open Database"}, "ground_state": {"method": "r²SCAN", "program": "our DFT code", "energy_above_hull_meV_per_atom": 0, "magnetic_order": "none"}, "notes_on_the_results": {"notes": ["VASP then ran HSE06 on three of the defect's structures and on the perfect cell, with the atoms held. Those are the states that were stable in r²SCAN or might become so, and the hybrid hasn't tested any other charge. The valence-band top is the perfect cell's highest level, moved by r²SCAN's step from its k-point to the true top, and the gap of 2.6 eV is HSE06's by our DFT code.", "A carrier is widely spread in the hybrid. In so small a cell its exchange with itself and the size correction then make its level too deep, so that isn't settled. In our tests such acceptors came out 0.15 to 0.35 eV deeper than measured.", "As the Fermi level rises through the gap, the defect's charge goes from 0 to −1. (0/−1) isn't settled, and came out 0.38 eV above the valence-band top and 2.25 eV below the conduction-band bottom. No positive state was found to be stable in the gap (though the crossing (+1/0) lies only 0.07 eV inside the valence band).", "Counting from the valence-band top, the study from r²SCAN's energies, in the same gap, has (0/−1) at 0.19 eV.", "At a charge of −1, its 4 nearest S (at first 2.35 Å away) move about 0.1 Å outwards, and its 2 nearest Nb (at first 2.74 Å away) move about 0.1 Å inwards. At a charge of 0, with one unpaired electron, its 4 nearest S (at first 2.35 Å away) move about 0.1 Å outwards, and its 2 nearest Nb (at first 2.74 Å away) move about 0.1 Å inwards.", "At a charge of 0 a carrier has a wide orbital, which in so small a cell gains up to 0.13 eV too much by exchange with itself, so it may be bound that much less.", "HSE06 often makes so wide a gap too narrow, by a few tenths of an eV or, in the widest, by over 2 eV, so levels may lie further from one edge or both than is given, and one just inside the true gap may be missed."]}, "run_times": {"this_property": ["Our DFT code, r²SCAN single point (8 atoms, 54 k-points): 7 s on 4 vCPUs (AMD EPYC).", "Our DFT code, HSE06 single point with band energies (8 atoms, 54 k-points, bands at 5 k-points): 41 s on 16 vCPUs (AMD EPYC).", "Our DFT code, r²SCAN single point with band energies (8 atoms, 108 k-points, bands at 4 k-points): 8 s on 4 vCPUs (AMD EPYC).", "Our DFT code, r²SCAN DFPT Γ-point phonons, permittivity and Born charges with their ground state (8 atoms, 5×5×5 k-mesh, further k-points of its own for the field's response): 19 s on 16 vCPUs (AMD EPYC).", "pydefect, finite-size charge corrections, 8 runs: 2 to 3 s each on 4 vCPUs, summing to 18 s.", "Its runs, timed or not, include those on the perfect crystal, and the semilocal search for the defect's structures."]}}